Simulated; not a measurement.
{"formula": "BaSnO2", "space_group": "P2_1/c", "property": "dielectric response", "method": {"name": "r²SCAN perturbation theory, at 0 K", "program": "dft", "known_error": "In our tests against measurements, in r²SCAN, electronic permittivities of main-group and closed-shell compounds were typically 4% too high (65 crystals), and static ones under 20 were 4% off (85, mostly measured at room temperature)."}, "notes": ["The indices and the reflectance, at normal incidence, hold well below the gap and above the vibrations, and the polarisability is by Clausius and Mossotti's relation. A single permittivity is a mean over directions, and the single index and the reflectance follow from the mean electronic permittivity. The principal indices are listed lowest first, and the birefringence is their spread.", "Tensors have x along a and y in the plane of a and b, and a Born tensor is that of the atom at its site's listed position, with a row for each direction of the field. An element's sites are numbered in the structure's order.", "The listed frequencies are harmonic, at Γ and transverse, with each degenerate set given once. Stability away from Γ wasn't calculated.", "The values leave out spin–orbit coupling.", "The remaining notes are on the crystal's structure and ground state.", "The gap in r²SCAN is typically 20 to 30% too narrow, by our tests."], "caution": "Some of these results are doubtful; see the notes after them.", "structure": {"cell": {"a": 5.268, "b": 11.015, "c": 5.464, "beta": 92.37}, "sites": [["Ba", "4e", 0.0149, 0.1263, 0.2418], ["Sn", "4e", 0.4893, 0.6285, 0.7556], ["O", "4e", 0.1221, 0.1288, 0.7329], ["O", "4e", 0.448, 0.6979, 0.1063]], "relaxed_in": "r²SCAN", "starting_structure": "a calculated one from the Open Quantum Materials Database"}, "values": {"static_permittivity": 16.7, "electronic_permittivity": 5.07, "ionic_permittivity": 11.6, "refractive_index": 2.25, "principal_refractive_indices": [2.196, 2.252, 2.308], "birefringence": 0.112, "reflectance_below_the_gap": 0.148, "electronic_polarisability_Å3_per_formula_unit": 10.9, "static_permittivity_tensor": [[16.4, 0, 1.5], [0, 16.8, 0], [1.5, 0, 16.8]], "electronic_permittivity_tensor": [[4.82, 0, 0], [0, 5.07, 0], [0, 0, 5.33]], "born_charges_e": [{"site": "Ba", "mean": 2.78, "tensor": [[2.85, 0.17, 0.01], [0.08, 2.68, 0.11], [-0.08, 0.1, 2.81]]}, {"site": "Sn", "mean": 2.3, "tensor": [[2.3, -0.17, -0.12], [-0.25, 2.34, 0.27], [-0.01, -0.14, 2.25]]}, {"site": "O1", "mean": -2.47, "tensor": [[-3.37, 0.22, -0.14], [-0.23, -2.02, 0.07], [0, 0.05, -2.0]]}, {"site": "O2", "mean": -2.61, "tensor": [[-1.78, -0.05, 0.26], [-0.03, -2.99, -0.86], [0.09, -1.57, -3.06]]}], "infrared_active_frequencies_cm-1": [58, 76, 83, 84, 98, 115, 118, 139, 144, 153, 189, 212, 217, 269, 312, 323, 367, 448, 472, 495, 569], "permittivity_that_each_adds": [0.03, 1.24, 0.34, 2.03, 0.38, 1.92, 0.49, 0.27, 0.16, 0.02, 0.47, 1.02, 0.78, 0.05, 0.25, 0.3, 0.41, 0.05, 0.6, 0.57, 0.22], "other_optical_frequencies_cm-1": [47, 52, 67, 74, 77, 90, 100, 100, 108, 126, 136, 149, 150, 164, 211, 256, 281, 286, 311, 401, 455, 480, 492, 621], "highest_polar_longitudinal_frequency_cm-1": 619}, "ground_state": {"method": "r²SCAN", "program": "dft", "energy_above_hull_meV_per_atom": 89, "magnetic_order": "none"}, "notes_on_the_results": {"notes": ["The k-mesh may be coarse for the vibrations. It wasn't refined further, since a small error in their forces would change the static permittivity by under 4%.", "Of the 11.6 that the ions add to the mean permittivity, 2.03 comes from the vibration at 84 cm⁻¹ (kinetic energy 52% Ba, 30% Sn and 18% O), 1.92 from that at 115 cm⁻¹ (64% Ba, 21% Sn and 15% O) and 1.24 from that at 76 cm⁻¹ (71% Ba and 23% Sn). The polar vibrations' mean frequency, weighted by what each adds and taken over inverse squares, is 116 cm⁻¹.", "The lowest optical vibration's kinetic energy is 60% Ba and 33% Sn, and the highest one's 93% O.", "The structure's symmetry forbids piezoelectricity."]}, "run_times": {"this_property": ["r²SCAN DFPT Γ-point phonons, permittivity and Born charges with their ground state (16 atoms, 48 k-points, further k-points of its own for the field's response): 54 s on 16 vCPUs (AMD EPYC)."]}}